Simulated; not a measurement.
{"formula": "Sr2ZrSnO6", "space_group": "P2_1/c", "property": "infrared spectrum", "method": {"name": "r²SCAN, from the harmonic vibrations at Γ and the Born charges", "program": "dft", "known_error": "In our tests of r²SCAN on 200 measured infrared and Raman lines of 41 crystals, half of the frequencies were within 1.6% and nine in ten within 7%, soft ones worst, but no intensity was compared with a measurement."}, "notes": ["By symmetry, the optical modes are 12Ag + 12Bg, seen in Raman spectra alone; and 17Au + 16Bu, seen in infrared spectra alone.", "Only a few kinds of bond are examined in naming a mode's motion, so it may also stretch others.", "The lines are at their harmonic, transverse frequencies. Stability away from Γ wasn't calculated. Intensities are areas, averaged over directions and for a mole of the formula as it's written. A relative one has the largest as 100, and is null where symmetry forbids the line. Brackets give the direction of the field that is absorbed. Only the main shares of the kinetic energy are given.", "The values leave out spin–orbit coupling.", "The remaining notes are on the crystal's structure and ground state.", "The gap in r²SCAN is typically 20 to 30% too narrow, by our tests."], "caution": "Some of these results are doubtful; see the notes after them.", "values": {"infrared_active_lines": 33, "strongest_line_cm-1": 581, "its_intensity_km_per_mol": 1161, "total_intensity_km_per_mol": 9673, "highest_polar_longitudinal_frequency_cm-1": 728, "lines": [{"frequency_cm-1": 91, "symmetry": "Ag", "relative_intensity": null, "raman_active": true, "kinetic_energy": "Sr 69%, O 31%"}, {"frequency_cm-1": 96, "symmetry": "Au (∥ b)", "relative_intensity": 0, "raman_active": false, "kinetic_energy": "Sr 73%"}, {"frequency_cm-1": 99, "symmetry": "Bu (⊥ b)", "relative_intensity": 2, "raman_active": false, "kinetic_energy": "Sr 85%"}, {"frequency_cm-1": 109, "symmetry": "Au (∥ b)", "relative_intensity": 6, "raman_active": false, "kinetic_energy": "Sr 78%"}, {"frequency_cm-1": 110, "symmetry": "Ag", "relative_intensity": null, "raman_active": true, "kinetic_energy": "Sr 58%, O 42%"}, {"frequency_cm-1": 116, "symmetry": "Bg", "relative_intensity": null, "raman_active": true, "kinetic_energy": "Sr 98%"}, {"frequency_cm-1": 121, "symmetry": "Bu (⊥ b)", "relative_intensity": 10, "raman_active": false, "kinetic_energy": "Sn 38%, O 31%, Zr 20%"}, {"frequency_cm-1": 123, "symmetry": "Bg", "relative_intensity": null, "raman_active": true, "kinetic_energy": "O 71%, Sr 29%"}, {"frequency_cm-1": 130, "symmetry": "Au (∥ b)", "relative_intensity": 2, "raman_active": false, "kinetic_energy": "Sn 36%, Sr 26%, Zr 21%"}, {"frequency_cm-1": 131, "symmetry": "Bg", "relative_intensity": null, "raman_active": true, "kinetic_energy": "O 91%"}, {"frequency_cm-1": 132, "symmetry": "Ag", "relative_intensity": null, "raman_active": true, "kinetic_energy": "Sr 98%"}, {"frequency_cm-1": 140, "symmetry": "Au (∥ b)", "relative_intensity": 25, "raman_active": false, "kinetic_energy": "Sr 60%, O 18%, Sn 16%"}, {"frequency_cm-1": 141, "symmetry": "Bu (⊥ b)", "relative_intensity": 20, "raman_active": false, "kinetic_energy": "Sr 49%, Sn 24%"}, {"frequency_cm-1": 144, "symmetry": "Bg", "relative_intensity": null, "raman_active": true, "kinetic_energy": "Sr 71%, O 29%"}, {"frequency_cm-1": 153, "symmetry": "Bu (⊥ b)", "relative_intensity": 20, "raman_active": false, "kinetic_energy": "Sr 59%, O 18%, Sn 15%"}, {"frequency_cm-1": 157, "symmetry": "Au (∥ b)", "relative_intensity": 0, "raman_active": false, "kinetic_energy": "Sn 57%, Zr 37%"}, {"frequency_cm-1": 162, "symmetry": "Bg", "relative_intensity": null, "raman_active": true, "kinetic_energy": "Sr 86%"}, {"frequency_cm-1": 168, "symmetry": "Ag", "relative_intensity": null, "raman_active": true, "kinetic_energy": "Sr 68%, O 32%"}, {"frequency_cm-1": 210, "symmetry": "Au (∥ b)", "relative_intensity": 5, "raman_active": false, "kinetic_energy": "O 46%, Zr 33%, Sn 20%"}, {"frequency_cm-1": 217, "symmetry": "Bu (⊥ b)", "relative_intensity": 6, "raman_active": false, "kinetic_energy": "O 59%, Zr 23%"}, {"frequency_cm-1": 232, "symmetry": "Au (∥ b)", "relative_intensity": 8, "raman_active": false, "kinetic_energy": "O 87%"}, {"frequency_cm-1": 236, "symmetry": "Au (∥ b)", "relative_intensity": 25, "raman_active": false, "kinetic_energy": "O 80%"}, {"frequency_cm-1": 236, "symmetry": "Ag", "relative_intensity": null, "raman_active": true, "kinetic_energy": "O 95%"}, {"frequency_cm-1": 245, "symmetry": "Bu (⊥ b)", "relative_intensity": 76, "raman_active": false, "kinetic_energy": "O 63%, Zr 19%, Sn 16%"}, {"frequency_cm-1": 247, "symmetry": "Bu (⊥ b)", "relative_intensity": 77, "raman_active": false, "kinetic_energy": "O 56%, Sn 21%, Zr 20%"}, {"frequency_cm-1": 263, "symmetry": "Au (∥ b)", "relative_intensity": 26, "raman_active": false, "kinetic_energy": "O 42%, Zr 30%"}, {"frequency_cm-1": 264, "symmetry": "Bu (⊥ b)", "relative_intensity": 17, "raman_active": false, "kinetic_energy": "O 46%, Zr 35%, Sn 17%"}, {"frequency_cm-1": 269, "symmetry": "Au (∥ b)", "relative_intensity": 2, "raman_active": false, "kinetic_energy": "O 43%, Zr 38%, Sn 19%"}, {"frequency_cm-1": 271, "symmetry": "Ag", "relative_intensity": null, "raman_active": true, "kinetic_energy": "O 100%"}, {"frequency_cm-1": 273, "symmetry": "Bu (⊥ b)", "relative_intensity": 11, "raman_active": false, "kinetic_energy": "O 51%, Zr 32%"}, {"frequency_cm-1": 276, "symmetry": "Au (∥ b)", "relative_intensity": 72, "raman_active": false, "kinetic_energy": "O 58%, Sn 20%, Zr 19%"}, {"frequency_cm-1": 291, "symmetry": "Ag", "relative_intensity": null, "raman_active": true, "kinetic_energy": "O 98%"}, {"frequency_cm-1": 305, "symmetry": "Bg", "relative_intensity": null, "raman_active": true, "kinetic_energy": "O 96%"}, {"frequency_cm-1": 311, "symmetry": "Au (∥ b)", "relative_intensity": 0, "raman_active": false, "kinetic_energy": "O 46%, Sn 29%, Zr 23%"}, {"frequency_cm-1": 317, "symmetry": "Bu (⊥ b)", "relative_intensity": 50, "raman_active": false, "kinetic_energy": "O 45%, Sn 29%, Zr 26%"}, {"frequency_cm-1": 319, "symmetry": "Bu (⊥ b)", "relative_intensity": 56, "raman_active": false, "kinetic_energy": "O 48%, Sn 29%, Zr 22%"}, {"frequency_cm-1": 322, "symmetry": "Bg", "relative_intensity": null, "raman_active": true, "kinetic_energy": "O 99%"}, {"frequency_cm-1": 325, "symmetry": "Bu (⊥ b)", "relative_intensity": 19, "raman_active": false, "kinetic_energy": "O 86%"}, {"frequency_cm-1": 364, "symmetry": "Bu (⊥ b)", "relative_intensity": 1, "raman_active": false, "kinetic_energy": "O 52%, Zr 23%, Sn 17%"}, {"frequency_cm-1": 383, "symmetry": "Au (∥ b)", "relative_intensity": 0, "raman_active": false, "kinetic_energy": "O 63%, Zr 18%, Sn 16%"}, {"frequency_cm-1": 387, "symmetry": "Bg", "relative_intensity": null, "raman_active": true, "kinetic_energy": "O 99%"}, {"frequency_cm-1": 399, "symmetry": "Ag", "relative_intensity": null, "raman_active": true, "kinetic_energy": "O 100%"}, {"frequency_cm-1": 406, "symmetry": "Ag", "relative_intensity": null, "raman_active": true, "kinetic_energy": "O 100%"}, {"frequency_cm-1": 435, "symmetry": "Bg", "relative_intensity": null, "raman_active": true, "kinetic_energy": "O 100%"}, {"frequency_cm-1": 457, "symmetry": "Au (∥ b)", "relative_intensity": 2, "raman_active": false, "kinetic_energy": "O 72%"}, {"frequency_cm-1": 542, "symmetry": "Bg", "relative_intensity": null, "raman_active": true, "kinetic_energy": "O 100%", "motion": "stretches Sn–O and Zr–O"}, {"frequency_cm-1": 543, "symmetry": "Ag", "relative_intensity": null, "raman_active": true, "kinetic_energy": "O 100%", "motion": "stretches Sn–O and Zr–O"}, {"frequency_cm-1": 546, "symmetry": "Ag", "relative_intensity": null, "raman_active": true, "kinetic_energy": "O 100%", "motion": "stretches Sn–O and Zr–O"}, {"frequency_cm-1": 572, "symmetry": "Au (∥ b)", "relative_intensity": 3, "raman_active": false, "kinetic_energy": "O 95%", "motion": "stretches Zr–O and Sn–O"}, {"frequency_cm-1": 573, "symmetry": "Bu (⊥ b)", "relative_intensity": 1, "raman_active": false, "kinetic_energy": "O 96%", "motion": "stretches Sn–O and Zr–O"}, {"frequency_cm-1": 581, "symmetry": "Au (∥ b)", "relative_intensity": 100, "raman_active": false, "kinetic_energy": "O 96%", "motion": "stretches Sn–O and Zr–O"}, {"frequency_cm-1": 585, "symmetry": "Au (∥ b)", "relative_intensity": 0, "raman_active": false, "kinetic_energy": "O 96%", "motion": "stretches Sn–O and Zr–O"}, {"frequency_cm-1": 586, "symmetry": "Bu (⊥ b)", "relative_intensity": 98, "raman_active": false, "kinetic_energy": "O 96%", "motion": "stretches Sn–O and Zr–O"}, {"frequency_cm-1": 594, "symmetry": "Bu (⊥ b)", "relative_intensity": 91, "raman_active": false, "kinetic_energy": "O 97%", "motion": "stretches Sn–O and Zr–O"}, {"frequency_cm-1": 714, "symmetry": "Bg", "relative_intensity": null, "raman_active": true, "kinetic_energy": "O 99%", "motion": "stretches Sn–O and Zr–O"}, {"frequency_cm-1": 756, "symmetry": "Bg", "relative_intensity": null, "raman_active": true, "kinetic_energy": "O 100%", "motion": "stretches Sn–O and Zr–O"}, {"frequency_cm-1": 777, "symmetry": "Ag", "relative_intensity": null, "raman_active": true, "kinetic_energy": "O 100%", "motion": "stretches Sn–O and Zr–O"}]}, "structure": {"cell": {"a": 5.761, "b": 5.783, "c": 9.977, "beta": 125.22}, "sites": [["Sr", "4e", 0.2561, 0.026, 0.7504], ["Zr", "2a", 0, 0, 0], ["Sn", "2d", 0.5, 0, 0.5], ["O", "4e", 0.1842, 0.014, 0.2517], ["O", "4e", 0.256, 0.7172, 0.0357], ["O", "4e", 0.3188, 0.22, 0.0352]], "relaxed_in": "r²SCAN", "starting_structure": "a calculated one from the Alexandria database"}, "ground_state": {"method": "r²SCAN", "program": "dft", "energy_above_hull_meV_per_atom": 0, "magnetic_order": "none"}, "notes_on_the_results": {"notes": ["The second strongest line, at 586 cm⁻¹, is 98% as strong as the strongest, so a small error could make them change places.", "The Born charges, as means over directions and each element's atoms, are 2.49 for Sr, 5.45 for Zr, 4.62 for Sn and −2.51 for O. A line's dipole needn't follow from the mean Born charges, since their principal values run from −3.78 to −1.80 for O."]}, "run_times": {"this_property": ["r²SCAN DFPT Γ-point phonons, permittivity and Born charges with their ground state (20 atoms, 36 k-points, further k-points of its own for the field's response): 74 s on 16 vCPUs (Intel Xeon)."]}}